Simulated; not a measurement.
{"formula": "CuIn2Se4", "space_group": "I-4", "property": "orbital make-up of the electronic states", "method": {"name": "r²SCAN+rVV10, with Löwdin's projections of the states", "program": "our DFT code", "known_error": "In our tests on 61 crystals, our DFT code and VASP agreed within 0.05 eV on a centre and 1 point on a share nine times in ten, but another choice of orbitals often changes a share by 10 to 60% of itself, and typically moves a centre by 0.1 eV, or by 0.3 for an early metal's d and 0.7 for a metal's p."}, "notes": ["Our DFT code projects the states on free atoms' orbitals, made orthogonal by Löwdin's method, and our own script averages over energy, so counts and shares are approximate.", "A shell's centre is the mean energy of the middle 80% of its filled states, over all its element's atoms, and its marks are the means around their 10% and 90% points. Its count includes its share of the bonds, so a formally empty shell has one too.", "Energies are from the Fermi level, and states are counted down to −12 eV, or −17 for In 5s, In 5p and Se 4p. A shell may have gaps between its marks, so its centre is a mean and needn't be a level. Weight in a distant band can pull a mark far out, and the centre too.", "Densities of states are of both spins, and are converged to about 5%, except beside narrow peaks and in dips. Those at the Fermi level are averaged over about 0.1 eV, so beside a steep edge they take in its tail.", "The rest of the states lies in shells that aren't named, such as most elements' outer s, or in no orbital, as between the atoms. Most metals' empty p shells aren't projected on, so their neighbours' counts and shares take in part of that weight.", "These states are calculated without spin–orbit coupling, which would split In 5p and Se 4p."], "structure": {"cell": {"a": 5.619, "c": 11.417}, "sites": [["Cu", "2a", 0, 0, 0], ["In", "2b", 0, 0, 0.5], ["In", "2c", 0, 0.5, 0.25], ["Se", "8g", 0.2053, 0.2616, 0.8697]], "relaxed_in": "r²SCAN+rVV10", "starting_structure": "a calculated one from the Materials Project"}, "values": {"filled_shells": {"Cu 3d": {"electrons_per_atom": 9.6, "centre_eV": -2.04, "lower_mark_eV": -3.2, "upper_mark_eV": -0.5}, "In 5s": {"electrons_per_atom": 1.0, "centre_eV": -5.95, "lower_mark_eV": -12.3, "upper_mark_eV": -3.0}, "In 5p": {"electrons_per_atom": 1.6, "centre_eV": null, "lower_mark_eV": null, "upper_mark_eV": -1.2}, "Se 4p": {"electrons_per_atom": 4.5, "centre_eV": -2.52, "lower_mark_eV": -5.0, "upper_mark_eV": -0.5}}, "states_at_the_fermi_level_per_eV_per_atom": 0.68, "mean_states_per_eV_per_atom_in_ranges_from_the_fermi_level": {"−1.5 to 0 eV": 0.83, "−0.3 to 0 eV": 0.98, "0 to 0.3 eV": 0.43, "0 to 1.5 eV": 0.096}, "shares_at_the_fermi_level_percent": {"Se 4p": 68, "Cu 3d": 25, "In 5p": 3, "In 5s": 1, "the rest": 3}, "states_at_the_fermi_level_per_eV_per_atom_of_its_element": {"Cu 3d": 1.19, "In 5s": 0.013, "In 5p": 0.062, "Se 4p": 0.81}}, "ground_state": {"method": "r²SCAN+rVV10", "program": "our DFT code", "energy_above_hull_meV_per_atom": 52, "magnetic_order": "none"}, "notes_on_the_results": {"notes": ["Part of In 5p lies far down, among the s bands, which pull its lower mark down to −12.8 eV, and can pull its centre too, which comes out at −5.22 eV, so neither is given as a value.", "Within 1.5 eV of the Fermi level the density of states, per eV and atom and averaged over about 0.1 eV, is highest (1.24) at the lower end of that range. Unaveraged, it is under 0.002, as in a gap or a very light band, from about +0.43 to +1.63 eV."]}, "run_times": {"this_property": ["Our DFT code, r²SCAN+rVV10 single point with density of states (7 atoms, 7×7×7 k-mesh, 13×13×13 k-mesh for the density of states): 37 s on 16 vCPUs (AMD EPYC)."]}}